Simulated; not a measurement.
{"conductor": "WC (WC type)", "boundary": "(20-23) twin boundary", "disorientation_deg": 92, "series": ["The resistance of grain boundaries in WC (WC type): twins by 180° on planes through [1-210]", "The resistance of grain boundaries in WC (WC type): twins by 180° about the boundary's normal", "The resistance of the (20-23) twin boundary in WC type conductors"], "method": "Landauer transmission at zero bias between two semi-infinite perfect crystals, from plane-wave PAW DFT in our DFT code, in r²SCAN, PBEsol, LAK (the meta-GGA of Lebeda, Aschebrock and Kümmel) and PBEsol+SOC (with spin–orbit coupling), all on one structure. The junction's potential comes from a slab of 182 atoms, with about 25 Å or more of each crystal, k-points that span 57 Å or more, Fermi–Dirac occupations at 300 K and no search for lower electronic states. Each crystal's potential comes from a bulk run of its own. The plane waves fade out smoothly around 390 eV in r²SCAN, 390 eV in PBEsol, 570 eV in LAK and 390 eV in PBEsol+SOC. The conductance per area, G, is averaged over the electrons' energies at 300 K, with the atoms at rest, and is summed over 1,358 inequivalent k-points in r²SCAN, which the program refined. With G₁ and G₂ the perfect crystals' ballistic conductances, the specific resistance is 1/G − (1/G₁ + 1/G₂)/2, a formula that takes the arriving electrons' directions to be randomised. 1 fΩ m² is 10⁻¹⁵ Ω m². In r²SCAN, PBEsol, LAK and PBEsol+SOC we left out the program's second self-consistent run, at 300 K and on refined k-points.", "structure_found_by": "The clean boundary is flat, ordered and at 0 K. 1,938 trials on interatomic potentials, ranked by the learned potential PET-MAD, proposed its forms, at the crystal's own composition. r²SCAN relaxed the best in a periodic bicrystal, whose boundaries are about 13 Å apart, and this is the lowest that ended soundly, or the simplest that ties with it. It was then set between two perfect crystals at r²SCAN's lattice, which were held at the offset of that bicrystal's grains, and r²SCAN relaxed the 19 Å between them again, in a slab with about 7 Å or more of each.", "tests": "On 15 ordered grain boundaries in 11 conductors, 25 Å of each crystal in the slab changed the resistance by at most 0.5%. Relaxing a region about 10 Å thicker around each of those boundaries changed its resistance by at most 2%. As a second code, SIESTA with TBtrans repeated 200 of our smaller ordered boundaries in PBEsol, on the same structures and by the same formula. Of those, 95 had a guest, and 183 were drawn at random. It gave no result on 2 more. Our DFT code's whole resistance differed from SIESTA's by a median 1.3%, and by at most 20%.", "lab_check": "We found no usable measurement of the resistance of a boundary or fault in such a compound. On elemental metals' clean boundaries this method missed its lab check, as in earlier studies, since real polycrystals resisted up to several times as much.", "results": {"r²SCAN": {"specific_resistance_fOhm_m2": 5.82, "conductance_per_fOhm_m2": 0.1042, "perfect_crystal's_ballistic_conductance_per_fOhm_m2": 0.265, "percent_of_channels_reflected": 60.6, "program's_estimate_of_the_k_sum's_error_in_the_conductance_percent": 0.6}, "PBEsol": {"specific_resistance_fOhm_m2": 5.07, "conductance_per_fOhm_m2": 0.118, "perfect_crystal's_ballistic_conductance_per_fOhm_m2": 0.294, "percent_of_channels_reflected": 59.9, "program's_estimate_of_the_k_sum's_error_in_the_conductance_percent": 0.6}, "LAK": {"specific_resistance_fOhm_m2": 5.99, "conductance_per_fOhm_m2": 0.0927, "perfect_crystal's_ballistic_conductance_per_fOhm_m2": 0.208, "percent_of_channels_reflected": 55.5, "program's_estimate_of_the_k_sum's_error_in_the_conductance_percent": 0.7}, "PBEsol+SOC": {"specific_resistance_fOhm_m2": 5.55, "conductance_per_fOhm_m2": 0.1079, "perfect_crystal's_ballistic_conductance_per_fOhm_m2": 0.269, "percent_of_channels_reflected": 59.9, "program's_estimate_of_the_k_sum's_error_in_the_conductance_percent": 0.8}}, "range_across_methods_as_percent_of_their_mean": 16.3, "resistivity_that_one_such_boundary_across_a_line_every_10_nm_would_add_uOhm_cm": {"r²SCAN": 58.2, "PBEsol": 50.7, "LAK": 59.9, "PBEsol+SOC": 55.5}, "copper_calculated_likewise": {"boundary": "Σ5 (210)[001] symmetric tilt boundary", "specific_resistance_fOhm_m2": {"r²SCAN": 0.142, "PBEsol": 0.14, "LAK": 0.146}, "this_boundary's_over_that": {"r²SCAN": 41, "PBEsol": 36, "LAK": 41}}, "the_boundary": {"about": "In r²SCAN, for the clean boundary in the periodic bicrystal. A bond joins unlike atoms within 2.75 Å. An atom is disturbed if its neighbours lie, as a root mean square, over a tenth of the shortest bond from their places in either grain.", "lattice_constants_A": [2.913, 2.913, 2.836], "energy_J_m2": 3.346, "excess_volume_A3_per_A2": 0.12, "repeat's_area_A2": 27.5, "the_boundary's_plane_is": "no mirror or glide plane", "disturbed_atoms_per_nm2": 43.6, "net_bonds_missing_per_nm2": 10.9, "shortest_distances_A": {"bicrystal": {"C–C": 1.58, "C–W": 2.06, "W–W": 2.54}, "bulk": {"C–C": 2.84, "C–W": 2.2, "W–W": 2.84}}}, "its_electrons": {"method": "r²SCAN", "percent_reflected_at_0.15_eV_below_the_Fermi_level_at_it_and_0.15_eV_above": [67, 60, 50], "least_and_most_Bader_charge_e": {"between_the_crystals": {"W": [1.14, 1.63], "C": [-1.58, -1.06]}, "in_the_lower_crystal": {"C": -1.49, "W": 1.49}}}, "structure": {"repeat_in_the_plane_A": [[2.9127, 0.0, 0.0], [-1.4563, 9.4567, 0.0]], "lower_crystal": {"fills_the_heights_below_A": 3.129, "vectors_A": [[-2.9127, 0.0, 0.0], [1.4563, -9.4567, 0.0], [1.4563, -3.7191, 0.7564]], "atoms_A": [["W", 2.184, 3.69, 6.47], ["C", 0.728, 3.513, 8.108]]}, "atoms_between_A": [["W", 0.728, 9.109, 3.443], ["C", 0.728, 6.913, 3.569], ["W", -0.728, 5.389, 4.201], ["C", 2.184, 3.195, 4.328], ["W", 0.728, 1.674, 4.958], ["C", -0.728, 8.933, 5.079], ["W", 0.728, 7.405, 5.708], ["C", 0.728, 5.208, 5.84], ["W", 2.184, 3.686, 6.477], ["C", 2.184, 1.497, 6.6], ["W", -0.728, 9.429, 7.22], ["C", -0.728, 7.228, 7.342], ["W", 0.728, 5.699, 7.977], ["C", 0.728, 3.507, 8.131], ["W", 2.184, 1.979, 8.753], ["C", 0.728, 9.268, 8.847], ["W", -0.728, 7.724, 9.466], ["C", -0.728, 5.532, 9.626], ["W", 0.728, 4.035, 10.272], ["C", 0.728, 1.774, 10.36], ["C", 0.728, 7.553, 10.983], ["W", 2.184, 0.234, 11.056], ["W", -0.728, 6.181, 11.798], ["C", 2.184, 3.832, 11.915], ["W", 0.728, 2.196, 12.429], ["C", 0.728, 0.144, 12.764], ["C", 0.728, 6.655, 13.486], ["W", 0.728, 4.49, 13.516], ["W", -0.728, 8.079, 14.147], ["C", 0.728, 0.878, 14.163], ["W", 2.184, 2.351, 14.906], ["C", 2.184, 4.567, 15.082], ["W", 0.728, 6.091, 15.71], ["C", 0.728, 8.261, 15.773], ["W", 0.728, 0.345, 16.384], ["C", 0.728, 2.525, 16.543], ["W", 2.184, 4.062, 17.192], ["C", -0.728, 6.265, 17.326], ["W", 0.728, 7.792, 17.942], ["C", 2.184, 0.518, 18.035], ["W", 0.728, 2.038, 18.683], ["C", 0.728, 4.234, 18.821], ["W", -0.728, 5.766, 19.46], ["C", -0.728, 7.961, 19.574], ["W", 2.184, 0.029, 20.204], ["C", 2.184, 2.22, 20.327], ["W", 0.728, 3.742, 20.964], ["C", 0.728, 5.942, 21.089], ["W", -0.728, 7.469, 21.721], ["C", 0.728, 0.206, 21.841]], "upper_crystal": {"fills_the_heights_above_A": 22.161, "vectors_A": [[2.9127, 0.0, 0.0], [-1.4563, 9.4567, 0.0], [-1.4563, 3.7191, 0.7564]], "atoms_A": [["W", -0.728, 5.766, 19.451], ["C", 0.728, 5.944, 21.089]]}}, "run_times": ["r²SCAN relaxation between two leads, in our DFT code (86 atoms): 59 s on 32 vCPUs (AMD EPYC).", "r²SCAN transmission in our DFT code (182 atoms): 2,247 s on 32 vCPUs (Intel Xeon).", "PBEsol transmission in our DFT code (182 atoms): 3,458 s on 32 vCPUs (AMD EPYC).", "LAK transmission in our DFT code (182 atoms): 10,208 s on 32 vCPUs (Intel Xeon).", "PBEsol+SOC transmission in our DFT code (182 atoms): 677 s on one H100."]}